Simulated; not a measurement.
{"formula": "Tm2CdS4", "space_group": "Fd-3m", "property": "relaxed structure and ground state", "method": {"name": "vdW-DF-cx", "program": "VASP 6.6.1", "in_general": "The crystal is relaxed with density functional theory in VASP, a plane-wave PAW code, using vdW-DF-cx, a nonlocal van der Waals functional, with spin. DFT starts from a learned potential's guess (PET-MAD or PET-OMat) where that lies near the starting structure, and from the starting structure too where the guess goes far. A few collinear magnetic orders are tried wherever a moment survives, and the relaxation keeps the starting symmetry unless such an order lowers it. All this is at 0 K, for perfectly ordered crystals, without zero-point energy, spin–orbit coupling or a Hubbard U. VASP gives the energies, forces and stresses, and our own optimiser moves the atoms and the cell, with the stress corrected for the finite cutoff.", "caveats": ["Tm's empty 4f level may really lie below the conduction band, and narrow the gap.", "Holding 4f in the core can leave false steps in formation energy against La and Lu, which keep it in the valence. We haven't measured them in vdW-DF-cx. A frozen 4f shell overstates the lanthanides' contraction. In our r²SCAN tests against measured cells, insulators' volumes were typically 2% too large with Pr or Nd and 1 to 2% too small with Dy to Tm, against 0.5% too large with Y, La or Lu.", "Our PAW files hold the 4f electrons of Tm in the core, as those of a trivalent ion, so its 4f moments and levels are left out unless a method treats that shell by name."]}, "notes": ["Tm is calculated as trivalent, with its 4f electrons held in the core, so their moment and levels are left out."], "structure": {"origin_choice": 2, "cell": {"a": 11.05}, "sites": [["Tm", "16c", 0, 0, 0], ["Cd", "8b", 0.375, 0.375, 0.375], ["S", "32e", 0.2425, 0.2425, 0.2425]], "relaxed_in": "vdW-DF-cx", "starting_structure": "a calculated one from the Materials Project", "before_relaxation": {"space_group": "Fd-3m", "origin_choice": 2, "cell": {"a": 11.115}, "sites": [["Tm", "16c", 0, 0, 0], ["Cd", "8b", 0.375, 0.375, 0.375], ["S", "32e", 0.242, 0.242, 0.242]]}}, "values": {"volume_Å3_per_atom": 24.09, "density_g_per_cm3": 5.7, "formation_energy_eV_per_atom": -1.733, "band_gap_eV": 1.08, "least_direct_gap_eV": 1.08, "magnetic_order_without_4f_moments": "none"}, "notes_on_the_results": {"notes": ["Relaxed Tm₂CdS₄: space group Fd-3m, 14 atoms in the primitive cell, 24.09 Å³ per atom, 5.70 g/cm³", "Neighbours: Tm has 6 S at 2.68 Å [TmS₆ octahedron, angles 86 to 94°]. Cd has 4 S at 2.54 Å [CdS₄ tetrahedron]. S has 1 Cd at 2.54 Å and 3 Tm at 2.68 Å. The shortest Tm–Tm distance is 3.91 Å.", "Formation energy: −1.733 eV per atom, from hcp Tm (space group P6_3/mmc), hcp Cd (space group P6_3/mmc) and orthorhombic S₈ (space group Fddd).", "Holding 4f in the core can leave false steps in formation energy against La and Lu, which keep it in the valence. We haven't measured them in vdW-DF-cx. A frozen 4f shell overstates the lanthanides' contraction. In our r²SCAN tests against measured cells, insulators' volumes were typically 2% too large with Pr or Nd and 1 to 2% too small with Dy to Tm, against 0.5% too large with Y, La or Lu. Tm's empty 4f level may really lie below the conduction band, and narrow the gap.", "Magnetism: no moments survive from a start with parallel spins. Tm's 4f moment is left out, since its 4f electrons are held in the core.", "Band gap (vdW-DF-cx): 1.08 eV, direct, at Γ."]}, "run_times": {"this_calculation": ["The learned potential PET-OMat, first guess at the structure, which DFT may not use (14 atoms): 7 s on 4 vCPUs (AMD EPYC).", "VASP, vdW-DF-cx single point, 2 runs (14 atoms): 62 s (16 k-points, spin-polarised, light settings) and 1.7 min (4×4×4 k-mesh) on 16 vCPUs.", "The learned potential PET-OMat, finite-difference Hessian to precondition DFT's relaxation (14 atoms): 11 s on 4 vCPUs (AMD EPYC).", "VASP, vdW-DF-cx relaxation (14 atoms, 16 k-points, 3 steps): 93 s on 16 vCPUs (AMD EPYC).", "VASP, vdW-DF-cx single point with band energies (14 atoms, 3×3×3 k-mesh, bands at 22 k-points): 1.9 min on 16 vCPUs (AMD EPYC).", "Together these used 99 vCPU-minutes."]}}